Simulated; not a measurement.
{"formula": "Pb2Sn3S8", "space_group": "C2/m", "property": "effective masses", "method": {"name": "r²SCAN+rVV10 without spin–orbit coupling or phonons, as the bare bands' conductivity masses, averaged over each edge's carriers at 300 K", "program": "The DFT code and BoltzTraP2 26.3.1", "known_error": "In our tests against HSE06 with spin–orbit coupling, r²SCAN's mean masses were 8% off for the electrons of 12 semiconductors and 13% off for the holes of nine, which were mostly too light."}, "notes": ["A carrier's mass is the harmonic mean over directions.", "The distance to the next band is the least at one k-point, among the states within 0.1 eV of the edge.", "Spin–orbit coupling on its heavy atoms can change the masses markedly.", "Coordinates of k are in the reciprocal axes of the conventional cell."], "caution": "The crystal's structure or ground state is in some doubt; see the notes after the results.", "structure": {"cell": {"a": 14.25, "b": 7.483, "c": 6.548, "beta": 108.61}, "sites": [["Pb", "4i", 0.2736, 0, 0.8398], ["Sn", "2a", 0, 0, 0], ["Sn", "4h", 0, 0.2589, 0.5], ["S", "4i", 0.1045, 0, 0.4038], ["S", "4i", 0.3824, 0, 0.5334], ["S", "8j", 0.1062, 0.2325, 0.8964]], "relaxed_in": "r²SCAN+rVV10", "starting_structure": "a calculated one from the Alexandria database"}, "values": {"electron_mass_mₑ": 0.67, "electron_masses_by_direction_mₑ": {"at 6° from the normal to the ab plane": 0.42, "along b": 0.67, "at 6° from a": 1.7}, "electron_density_of_states_mass_mₑ": 0.95, "effective_density_of_conduction_states_at_300_K_per_cm3": 2.3e+19, "conduction_bottom_at": "zone-boundary point k = (1, 0, −0.5)", "distance_to_the_next_conduction_band_eV": 0.66, "hole_mass_mₑ": 0.7, "hole_masses_by_direction_mₑ": {"at 5° from [10−1]": 0.42, "along b": 0.83, "at 26° from the normal to the ab plane": 1.4}, "hole_density_of_states_mass_mₑ": 1.2, "effective_density_of_valence_states_at_300_K_per_cm3": 3.2e+19, "valence_top_at": "near k = (0, 0.57, 0)", "distance_to_the_next_valence_band_eV": 0.44}, "ground_state": {"method": "r²SCAN+rVV10", "program": "dft", "energy_above_hull_meV_per_atom": 70, "magnetic_order": "none"}, "notes_on_the_results": {"notes": ["The remaining notes are on the crystal's structure and ground state.", "Spin–orbit coupling narrows the gap in r²SCAN+rVV10 little, if at all. In our tests on such compounds of Pb, Bi or Po, that gap was typically 20 to 30% narrower than HSE06's, which may itself be too wide."]}, "run_times": {"this_property": ["r²SCAN+rVV10 single point with band energies, 5 runs (13 atoms, 75 k-points): from 6 s (bands at 55 k-points) to 18 s (bands at 320 k-points) on 16 vCPUs, summing to 64 s.", "r²SCAN+rVV10 single point with band energies (13 atoms, 75 k-points, bands at 1 k-point): 5 s on 4 vCPUs (AMD EPYC).", "BoltzTraP2, band interpolation and Boltzmann transport (13 atoms, 3 bands, 563 irreducible k-points): 5 s on 4 vCPUs (AMD EPYC).", "Together these used 18 vCPU-minutes."]}}